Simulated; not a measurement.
{"formula": "Rb5Te3", "space_group": "I4/m", "property": "refractive index and optical absorption", "method": {"name": "r²SCAN+rVV10 by independent particles, moved to HSE06's gap, without excitons, local fields, phonons or spin–orbit coupling", "program": "dft", "known_error": "In our tests on 54 crystals with direct gaps over 1.2 eV, it missed the refractive index measured below the gap by 3% on average, while Abbe numbers were about a quarter too high, and absorption near the edge was often only half the measured."}, "notes": ["Local fields, which are strong in a molecule or a molecular ion, would lower the index most along its bonds, and can halve the birefringence. If p, d or f levels of Te form a band edge, spin–orbit coupling mixes them, which can brighten a weak or forbidden transition, though not one that parity forbids, and can shrink the spread between polarisations.", "The onsets share the error of HSE06's gap. In our tests on 150 semiconductors to which it gave 1 to 4 eV, HSE06 missed the measured gap by 0.3 eV on average, and was up to about 1 eV too narrow in ionic ones.", "Coordinates of k are in the reciprocal axes of the conventional cell.", "The remaining notes are on the crystal's structure and ground state.", "Without spin–orbit coupling, a narrow gap in r²SCAN+rVV10 of a compound of Sb, Te, Hg or Tl can be too wide as well as too narrow.", "With spin–orbit coupling a gap in r²SCAN+rVV10 is usually too narrow, so it needn't be nearer the real one than the gap without."], "caution": "Some of these results are doubtful; see the notes after them.", "structure": {"cell": {"a": 14.204, "c": 6.62}, "sites": [["Rb", "4d", 0, 0.5, 0.25], ["Rb", "8h", 0.0879, 0.2182, 0], ["Rb", "8h", 0.2744, 0.4089, 0], ["Te", "4e", 0, 0, 0.2877], ["Te", "8h", 0.156, 0.6564, 0]], "relaxed_in": "r²SCAN+rVV10", "starting_structure": "a guess, made by putting other elements into another crystal's structure, and relaxing or resizing it with learned potentials"}, "values": {"refractive_index_at_long_wavelengths": 2.05, "electronic_permittivity": 4.22, "refractive_index_at_589_nm": 2.18, "refractive_index_at_589_nm_by_polarisation": {"across c": 2.09, "along c": 2.35}, "birefringence_at_long_wavelengths": 0.189, "birefringence_at_589_nm": 0.268, "abbe_number": null, "onset_of_direct_absorption_at_1_per_μm_eV": 3.11, "onset_above_band_gap_eV": 2.06, "onset_of_direct_absorption_at_10_per_μm_eV": 3.31, "direct_absorption_at_589_nm_per_μm": 0.42, "efficiency_of_an_ideal_solar_cell_0.5_μm_thick_by_direct_absorption_percent": 7.9}, "ground_state": {"method": "r²SCAN+rVV10", "program": "dft", "energy_above_hull_meV_per_atom": 0, "magnetic_order": "none"}, "notes_on_the_results": {"notes": ["Every transition is moved up by 0.50 eV, which makes the least direct gap 1.18 eV, as in HSE06. The band gap in HSE06 is 1.05 eV, and without phonons nothing is absorbed between the two.", "The transition across r²SCAN+rVV10's least direct gap, at the zone-boundary point k = (0.5, 0.5, 0.5), is forbidden or nearly so: its Kane energy 2|p|²/m is under 0.01 eV. The first transition at that point whose mean Kane energy is 1 eV or more lies 2.16 eV higher.", "Direct absorption that is under 1 per μm, but can still matter in a thick piece, begins at the least direct gap of 1.18 eV.", "Some polarisation reaches 1 per μm at 1.90 eV, but from 2.03 to 3.08 eV none does, and only at 3.16 eV do they all. By axis, it is first reached at 3.09 eV across c and 1.90 eV along c. In between, the strongest absorption falls back to 0.28 per μm, at 3.05 eV.", "Up to 8 eV, the mean ε₂, smoothed by 0.1 eV, has peaks of 3.3 at 3.4 eV, 6.4 at 5.3 eV and 5.3 at 6.4 eV.", "Light of 589 nm lies above the direct gap, so the index there is the real part of a complex one, which we haven't tested and which can change fast with the wavelength. The mean index rises by 0.1171 from 656 to 486 nm, for an Abbe number of 10.1, which doesn't count, since the crystal absorbs at or near those wavelengths.", "Sunlight (AM1.5G) offers 45.7 mA/cm² above the band gap of 1.05 eV, of which a film 500 nm thick on a mirror, with no reflection at its front, absorbs 11.8 by direct transitions. With only the radiative loss of a perfect absorber with that gap, a film's efficiency would be 7.9%.", "Spin–orbit coupling, which is left out, narrows the least direct gap by 0.13 eV, and may move the onsets by as much.", "A weaker band lies below the main absorption, and the onset at 1 per μm may be either's."]}, "run_times": {"this_property": ["HSE06 single point with band energies (16 atoms, 24 k-points, bands at 1 k-point): 28 s on 32 vCPUs (Intel Xeon).", "r²SCAN+rVV10 single point with independent-particle optics (16 atoms, 48 k-points, 12-point k-mesh for the optics, 204 bands, k·p interpolation between the k-points): 1.8 min on 4 vCPUs (Intel Xeon).", "r²SCAN+rVV10 single point with independent-particle optics (16 atoms, 48 k-points, 1 k-point for the optics, 29 empty bands): 2.0 min on 4 vCPUs (Intel Xeon).", "Together these used 30 vCPU-minutes."]}}